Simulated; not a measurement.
{"formula": "WO3", "space_group": "P2_12_12_1", "property": "surface energy and band edges", "of": {"face": "(0 0 1)", "termination": "O, with WO2 at 1.72 Å beneath it as cut"}, "method": {"name": "r²SCAN on a slab, with HSE06 for the band edges that are marked so", "program": "dft", "known_error": "In our tests on ten faces, ionisation energies were on average 0.4 eV off in HSE06 and 0.8 in r²SCAN, and up to 1.1 and 1.7 too low (MgO), and seven faces' affinities 0.3 and 0.4 eV off on average, and up to 0.9 and 1.2; the surface energy is untested."}, "notes": ["The band edges are the crystal's own, and leave out the face's states in the gap.", "The cut isn't flat, but goes round some atoms.", "The cut breaks 7.3 W–O (2.18 Å) bonds per nm², for the two new faces together.", "The slab is bare and stoichiometric. A learned potential (PET-OMat) chose its cut and starting positions, from which r²SCAN relaxed it, with its middle held. A reconstruction may have been missed.", "The values leave out spin–orbit coupling.", "The remaining notes are on the crystal's structure and ground state.", "The gap in r²SCAN is typically 20 to 30% too narrow, by our tests."], "values": {"surface_energy_J_per_m2": 0.43, "ionisation_energy_eV": 8.29, "electron_affinity_eV": 6.07, "ionisation_energy_hse06_eV": 9.05, "electron_affinity_hse06_eV": 5.93, "gap_at_face_eV": 1.33, "filled_surface_states_above_valence_top_eV": 0.19, "empty_surface_states_below_conduction_bottom_eV": 0.71, "tensile_surface_stress_averaged_over_directions_N_per_m": 1.4, "outer_atoms_move_out_from_slab_middle_A": {"O": 0.18}}, "measured": ["Measured on WO3 (P21/c): electron affinity 6.4 eV."], "structure": {"cell": {"a": 5.196, "b": 5.287, "c": 7.736}, "sites": [["W", "4a", 0.2348, 0.0028, 0.0361], ["O", "4a", 0.0364, 0.2873, 0.0329], ["O", "4a", 0.0306, 0.2789, 0.467], ["O", "4a", 0.1845, 0.0078, 0.7559]], "relaxed_in": "r²SCAN", "starting_structure": "a calculated one from the Alexandria database", "slab": {"atoms": 48, "thickness_A": 23.2, "surface_cell": {"a": 5.2, "b": 5.29, "gamma": 90.0}}}, "ground_state": {"method": "r²SCAN", "program": "dft", "energy_above_hull_meV_per_atom": 0, "magnetic_order": "none"}, "run_times": {"this_property": ["The learned potential PET-OMat, first guess at the structure, which DFT may not use (16 atoms): 14 s on 4 vCPUs (AMD EPYC).", "The learned potential PET-OMat, screening and relaxations of candidate slabs, 3 runs (at most 128 atoms): from 2.9 min (1 face) to 17 min (12 faces) on 16 vCPUs (AMD EPYC), summing to 23 min.", "r²SCAN relaxation in a fixed cell, 6 runs (cell with vacuum): from 20 s (32 atoms, 12 k-points, 8 steps) to 44 s (48 atoms, 16 k-points, 8 steps) on 16 vCPUs (AMD EPYC), summing to 3.2 min.", "r²SCAN single point, 9 runs: from 13 s (16 atoms, 60 k-points) to 41 s (32 atoms, 16 k-points, cell with vacuum) on 4 vCPUs (AMD EPYC), summing to 3.8 min.", "r²SCAN single point, 3 runs (48 atoms, cell with vacuum): from 18 s (16 k-points) to 23 s (12 k-points) on 16 vCPUs (AMD EPYC), summing to 63 s.", "r²SCAN single point with band energies, 3 runs (48 atoms, cell with vacuum): from 45 s to 57 s (both of those: 12 k-points, bands at 22 k-points) on 16 vCPUs (AMD EPYC), summing to 2.6 min.", "r²SCAN single point with band energies, 2 runs (16 atoms, bands at 1 k-point): 10 s (32 k-points) and 12 s (54 k-points) on 4 vCPUs (AMD EPYC).", "HSE06 single point with band energies (16 atoms, 54 k-points, bands at 4 k-points): 21 s on 16 vCPUs (AMD EPYC).", "HSE06 single point, 3 runs (32 atoms, cell with vacuum): from 33 s (9 k-points) to 43 s (6 k-points) on 16 vCPUs (AMD EPYC), summing to 1.9 min.", "Together these used 8.8 vCPU-hours.", "These runs were for 3 cuts of its faces together."]}}